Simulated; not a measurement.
{"series": "Core levels after a step on hydroxylated monoclinic HfO₂(-111), with 2.3 terminal OH and 2.3 bridging OH per nm²: HfI₄ loses one I after another, the first as it arrives from the gas", "what_changes": "the number of ligands already lost", "about": "These values are gathered from the members' own records, and the series may have further members that aren't given here. A pair of members is compared in the methods that have both. The methods disagree on it if two put it in opposite orders, each by more than any stated margin, and it's otherwise too close to tell if one is within that margin. Signs are counted likewise. A percentage is null where the mean size is within the margin. Agreement between methods doesn't show that they're right.", "quantities": [{"quantity": "Hf 4f7/2 binding energy from the clean face's vacuum level, in eV", "methods_and_checks": ["Plane-wave PAW DFT in VASP 6.6.1, as the difference of total energies with and without a core hole, corrected on a surface for the hole's periodic images. Each functional takes the same structure, which r²SCAN+rVV10 in our DFT code relaxed, mostly from a learned potential's proposal. Each element's binding energies are tied to one measured line, so the functionals' agreement on their size shows little, and it's their changes between members that test them. The runs have a frozen core, and on our test molecules r²SCAN's 2p shifts of Al, Si, P and S were on average 6 to 7% larger than all-electron PySCF's, by up to 0.6 eV, and some metals' were off by as large a share or more. A small shift whose initial- and final-state parts nearly cancel can be off by a larger one. A member with unlike atoms of an element gives the sort that its note names. Unless the quantity names an element, that atom can be of another element from one member to the next, as the one that binds comes first. Outside metals each face has its own zero, its vacuum level, so a change of binding energy between faces includes that of their potentials, and spectra wouldn't show it as it stands. Members can differ in their site and coverage, and their own records have the known errors."], "members": [{"member": "0", "note": "4f7/2 of Hf in HfI3, bonded to 3 I, and to 3 O of the surface; its own record has a doubt; its sort is unchecked against measurements", "r²SCAN": 21.66, "HSE06": 21.69, "PBEsol": 21.28}, {"member": "1", "note": "4f7/2 of Hf in HfI2, bonded to 2 I, and to 3 O of the surface; its sort is unchecked against measurements", "r²SCAN": 21.07, "HSE06": 21.07, "PBEsol": 20.74}], "agreement": {"margin": 0.1, "all methods": {"on_each_member's_sign": {"agree": 2, "disagree": 0}, "on_each_pair's_order": {"agree": 1, "disagree": 0}}, "HSE06 against r²SCAN": {"on_each_member's_sign": {"agree": 2, "disagree": 0}, "on_each_pair's_order": {"agree": 1, "disagree": 0}, "mean_difference": 0.015, "mean_absolute_difference_as_percent_of_the_mean_size": 0.1, "mean_absolute_difference_in_changes_between_members_as_percent_of_their_mean_size": 5.1}, "PBEsol against r²SCAN": {"on_each_member's_sign": {"agree": 2, "disagree": 0}, "on_each_pair's_order": {"agree": 1, "disagree": 0}, "mean_difference": -0.355, "mean_absolute_difference_as_percent_of_the_mean_size": 1.7, "mean_absolute_difference_in_changes_between_members_as_percent_of_their_mean_size": 8.5}}}, {"quantity": "I 3d5/2 binding energy from the clean face's vacuum level, in eV", "methods_and_checks": ["Plane-wave PAW DFT in VASP 6.6.1, as the difference of total energies with and without a core hole, corrected on a surface for the hole's periodic images. Each functional takes the same structure, which r²SCAN+rVV10 in our DFT code relaxed, mostly from a learned potential's proposal. Each element's binding energies are tied to one measured line, so the functionals' agreement on their size shows little, and it's their changes between members that test them. The runs have a frozen core, and on our test molecules r²SCAN's 2p shifts of Al, Si, P and S were on average 6 to 7% larger than all-electron PySCF's, by up to 0.6 eV, and some metals' were off by as large a share or more. A small shift whose initial- and final-state parts nearly cancel can be off by a larger one. A member with unlike atoms of an element gives the sort that its note names. Unless the quantity names an element, that atom can be of another element from one member to the next, as the one that binds comes first. Outside metals each face has its own zero, its vacuum level, so a change of binding energy between faces includes that of their potentials, and spectra wouldn't show it as it stands. Members can differ in their site and coverage, and their own records have the known errors."], "members": [{"member": "0", "note": "3d5/2 of I in HfI3, bonded to Hf, and to Hf of the surface; its own record has a doubt; its sort is unchecked against measurements", "r²SCAN": 624.06, "HSE06": 624.11, "PBEsol": 624.14}, {"member": "1", "note": "3d5/2 of I in HfI2, bonded to Hf, and to Hf of the surface; its sort is unchecked against measurements", "r²SCAN": 624.06, "HSE06": 624.11, "PBEsol": 624.12}], "agreement": {"margin": 0.1, "all methods": {"on_each_member's_sign": {"agree": 2, "disagree": 0}, "on_each_pair's_order": {"agree": 0, "disagree": 0, "too_close_to_tell": 1}}, "HSE06 against r²SCAN": {"on_each_member's_sign": {"agree": 2, "disagree": 0}, "on_each_pair's_order": {"agree": 0, "disagree": 0, "too_close_to_tell": 1}, "mean_difference": 0.05, "mean_absolute_difference_as_percent_of_the_mean_size": 0.0, "mean_absolute_difference_in_changes_between_members_as_percent_of_their_mean_size": null}, "PBEsol against r²SCAN": {"on_each_member's_sign": {"agree": 2, "disagree": 0}, "on_each_pair's_order": {"agree": 0, "disagree": 0, "too_close_to_tell": 1}, "mean_difference": 0.07, "mean_absolute_difference_as_percent_of_the_mean_size": 0.0, "mean_absolute_difference_in_changes_between_members_as_percent_of_their_mean_size": null}}}, {"quantity": "shift from the substrate's own line, of a surface atom that the species has changed, in eV", "methods_and_checks": ["Plane-wave PAW DFT in VASP 6.6.1, as the difference of total energies with and without a core hole, corrected on a surface for the hole's periodic images. Each functional takes the same structure, which r²SCAN+rVV10 in our DFT code relaxed, mostly from a learned potential's proposal. Each element's binding energies are tied to one measured line, so the functionals' agreement on their size shows little, and it's their changes between members that test them. The runs have a frozen core, and on our test molecules r²SCAN's 2p shifts of Al, Si, P and S were on average 6 to 7% larger than all-electron PySCF's, by up to 0.6 eV, and some metals' were off by as large a share or more. A small shift whose initial- and final-state parts nearly cancel can be off by a larger one. A member with unlike atoms of an element gives the sort that its note names. Unless the quantity names an element, that atom can be of another element from one member to the next, as the one that binds comes first. Outside metals each face has its own zero, its vacuum level, so a change of binding energy between faces includes that of their potentials, and spectra wouldn't show it as it stands. Members can differ in their site and coverage, and their own records have the known errors."], "members": [{"member": "0", "note": "1s of surface O bonded to 2 Hf, and to Hf of the species; its own record has a doubt; its sort is unchecked against measurements", "r²SCAN": 0.18, "HSE06": 0.18, "PBEsol": 0.16}, {"member": "1", "note": "4f7/2 of surface Hf bonded to 6 O, and to I of the species; its sort is unchecked against measurements", "r²SCAN": 0.05, "HSE06": 0.07, "PBEsol": 0.03}], "agreement": {"margin": 0.1, "all methods": {"on_each_member's_sign": {"agree": 1, "disagree": 0, "too_close_to_tell": 1}, "on_each_pair's_order": {"agree": 1, "disagree": 0}}, "HSE06 against r²SCAN": {"on_each_member's_sign": {"agree": 1, "disagree": 0, "too_close_to_tell": 1}, "on_each_pair's_order": {"agree": 1, "disagree": 0}, "mean_difference": 0.01, "mean_absolute_difference_as_percent_of_the_mean_size": 8.7, "mean_absolute_difference_in_changes_between_members_as_percent_of_their_mean_size": 15.4}, "PBEsol against r²SCAN": {"on_each_member's_sign": {"agree": 1, "disagree": 0, "too_close_to_tell": 1}, "on_each_pair's_order": {"agree": 1, "disagree": 0}, "mean_difference": -0.02, "mean_absolute_difference_as_percent_of_the_mean_size": 17.4, "mean_absolute_difference_in_changes_between_members_as_percent_of_their_mean_size": 0.0}}}]}